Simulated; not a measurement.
{"formula": "Y2Pd4CuSb3", "space_group": "P-4m2", "property": "relaxed structure and formation energy", "method": {"name": "r²SCAN", "program": "dft", "known_error": "On compounds other than oxides and halides in our tests, it missed measured formation enthalpies by 0.06 eV per atom and volumes by 1.6% on average. Its competing phases and elements may have used any of our builds. Put on one zero, their energies agreed within 0.13 meV per atom in nine of ten, but about one magnetic run in fifty ended in another state."}, "notes": ["The values with spin–orbit coupling rest on a further run, with no atom moved. All the others leave it out.", "The hull is built from a list of measured and predicted phases of these elements, in the same method. Most of those were relaxed by a learned potential and then loosely by DFT, which in a few left the potential's cell as it was.", "In our tests the cohesive energies of 22 transition metals missed by 0.4 eV per atom on average, and a compound carries its elements' errors in proportion.", "The states at the Fermi level are averaged over about 0.1 eV.", "A label such as Pd1 counts that element's sites, in the structure's order.", "Our list of phases has no other structure of this formula, so none was compared."], "values": {"formation_energy_eV_per_atom": -0.756, "energy_above_hull_meV_per_atom": 124, "cohesive_energy_eV_per_atom": 4.37, "band_gap_eV": 0.0, "states_at_fermi_level_per_eV_per_atom": 0.46, "unenhanced_sommerfeld_coefficient_mJ_per_K2_per_mol_of_atoms": 1.07, "density_g_per_cm3": 8.36, "volume_Å3_per_atom": 20.49, "magnetic_order": "none", "formation_energy_with_spin_orbit_eV_per_atom": -0.751, "band_gap_with_spin_orbit_eV": 0.0, "states_at_fermi_level_with_spin_orbit_per_eV_per_atom": 0.46, "dimensions_of_bonding": 3, "is_polar": false, "nearest_neighbours_Å": {"Pd–Sb": 2.53, "Pd–Cu": 2.58, "Y–Sb": 3.3}, "neighbours": {"Y": "6 Sb (4 at 3.30 and 2 at 3.47 Å), 8 Pd (4 at 3.33 and 4 at 3.50 Å) and 2 Cu at 3.47 Å", "Pd1 and Pd2": "4 Sb at 2.65 Å, 4 Pd at 3.06 Å and 4 Y at 3.50 Å", "Pd3": "3 Sb (1 at 2.53 and 2 at 2.58 Å), 2 Cu at 2.58 Å and 4 Y at 3.33 Å", "Cu": "4 Pd at 2.58 Å, 4 Sb at 3.06 Å and 4 Y at 3.47 Å [distorted cuboctahedron]", "Sb1": "4 Pd at 2.58 Å, 4 Cu at 3.06 Å and 4 Y at 3.47 Å [distorted cuboctahedron]", "Sb2": "5 Pd (1 at 2.53 and 4 at 2.65 Å) and 4 Y at 3.30 Å"}, "lowest_mixture_of_other_formulas": [{"formula": "YPdSb", "space_group": "F-43m", "share_of_atoms": 0.6, "formation_energy_eV_per_atom": -1.244, "structure_is_from": "the Materials Project"}, {"formula": "Pd2Sb", "space_group": "Cmc2_1", "share_of_atoms": 0.3, "formation_energy_eV_per_atom": -0.446, "structure_is_from": "the Materials Project"}, {"formula": "Cu", "share_of_atoms": 0.1}], "energy_above_that_mixture_meV_per_atom": 124}, "structure": {"cell": {"a": 4.333, "c": 10.915}, "sites": [["Y", "2g", 0, 0.5, 0.2519], ["Pd", "1a", 0, 0, 0], ["Pd", "1b", 0.5, 0.5, 0], ["Pd", "2g", 0, 0.5, 0.6286], ["Cu", "1c", 0.5, 0.5, 0.5], ["Sb", "1d", 0, 0, 0.5], ["Sb", "2g", 0, 0.5, 0.86]], "relaxed_in": "r²SCAN", "before_relaxation": {"source": "a guess, made by putting other elements into a known structure and scaling its cell", "space_group": "P-4m2", "cell": {"a": 4.467, "c": 10.188}, "sites": [["Y", "2g", 0, 0.5, 0.2487], ["Pd", "1a", 0, 0, 0], ["Pd", "1b", 0.5, 0.5, 0], ["Pd", "2g", 0, 0.5, 0.6177], ["Cu", "1c", 0.5, 0.5, 0.5], ["Sb", "1d", 0, 0, 0.5], ["Sb", "2g", 0, 0.5, 0.8685]]}}, "notes_on_the_results": {"notes": ["DFT reaches this structure both by itself and after a learned potential has taken the relaxation's first steps. No distortion of lower symmetry was looked for, except any that an order of spins or orbitals brings, so the crystal may be unstable against one.", "The formation energy is relative to hcp Y (ferromagnetic in r²SCAN, unlike the real metal; the moments lower that metal by about 40 meV per Y atom), fcc Pd (ferromagnetic in r²SCAN, unlike the real metal; the moments lower that metal by about 10 meV per Pd atom), fcc Cu and rhombohedral Sb.", "No lower state came from starting with parallel or opposed spins."]}, "run_times": {"relaxation_and_ground_state": ["The learned potential PET-MAD, first guess at the structure, which DFT may not use (10 atoms): 11 s on 4 vCPUs (AMD EPYC).", "r²SCAN single point, 9 runs (10 atoms): from 13 s (192 k-points, light settings) to 43 s (192 k-points, spin-polarised, light settings) on 4 vCPUs, summing to 3.5 min.", "r²SCAN single point, 4 runs (20 atoms, spin-polarised, light settings): from 20 s (98 k-points) to 29 s (96 k-points) on 16 vCPUs, summing to 98 s.", "r²SCAN relaxation (10 atoms, 196 k-points, 6 steps): 12 s on 16 vCPUs (AMD EPYC).", "r²SCAN relaxation, 2 runs (10 atoms): 19 s (72 k-points, 5 steps) and 19 s (100 k-points, 4 steps) on 4 vCPUs (AMD EPYC).", "r²SCAN single point with band energies (10 atoms, 256 k-points, bands at 121 k-points): 13 s on 16 vCPUs (AMD EPYC).", "r²SCAN single point with density of states (10 atoms, 147 k-points, 1,176-point k-mesh for the density of states): 19 s on 16 vCPUs (AMD EPYC).", "r²SCAN+SOC single point with density of states (10 atoms, 147 k-points, 1,176-point k-mesh for the density of states): 43 s on 16 vCPUs (AMD EPYC).", "Together these used 67 vCPU-minutes."]}}